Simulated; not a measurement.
{"material": "amorphous Si₇₀N₁₃O₉H₈ at 2.172 g/cm³", "family": "covalent amorphous films", "design": {"base": "Si", "second": "N", "second_percent": 13, "third": "H", "third_percent": 8, "fourth": "O", "fourth_percent": 9, "packing": 89}, "nominal_atomic_percent": {"H": 8.0, "N": 13.0, "O": 9.0, "Si": 70.0}, "method": "One cell of this glass, which learned potentials quenched from the melt and DFT then relaxed. One cell's values scatter about the glass's. Springs hindered gas molecules from forming while it was hot, and O from bonding to C or H. The density is an input. So fast a quench leaves far more dangling bonds than a real film has, and the composition may really crystallise or unmix. VASP then calculated the cells in r²SCAN+rVV10 at one k-point, without spin. A cell counts as relaxed if no force is over 0.15 eV/Å. A learned potential proposes how the ions follow a strain or a field, and directions in which it slides are pinned. That can leave one cell's modulus a fifth too high. The moduli are Voigt's averages, an upper bound. Neighbours are counted within 0.4 Å of the sum of their covalent radii but not across four-membered rings, and their means are over the atoms other than hydrogen. The mean bond length averages each kind of bond's median, and leaves out bonds to hydrogen. The formation energy is from the elements' crystals and molecules, whose runs had their own cutoff and k-meshes, with no correction. The electrons' responses are plain r²SCAN's. The spectrum is of independent electrons on a finer mesh, with the empty bands raised by HSE06's shift. The index is at 633 nm, from ε∞ in a finite field, with that spectrum's dispersion. A defect's absorption can pull a cell's index below √ε∞.", "check_against_measurements": {"summary": "Against measurements on deposited films, at their measured densities, this method's mean error, and its root-mean-square error in a change, were: Young's modulus 15% high and 31% (9 cases, and 4 with no value); index 31% high and 76% (10 cases, and 7 with no value); dielectric constant κ 4% low and 23% (13 cases, and 1 with no value). Over amorphous materials of all sorts, they were 1% high and 2% for 50 bond lengths, and 1% high and 13% for 53 coordination numbers. The index did no better than predicting no change. No formation energy or thermal conductivity was compared.", "properties": {"Young's modulus": {"bar": "missed, with an error in a change of 31%, against a bar of 22% and 143% for predicting no change", "least_change_taken_as_resolved": "37%"}, "dielectric constant κ": {"bar": "missed, with an error in a change of 23%, against a bar of 15% and 40% for predicting no change", "least_change_taken_as_resolved": "27%"}, "mean bond length": {"bar": "missed, with an error in a change of 2.7% among films, against a bar of 2% and 22% for predicting no change", "least_change_taken_as_resolved": "4%"}, "mean coordination number": {"bar": "missed, with an error in a change of 13% (15% among films), against a bar of 10% and 69% for predicting no change", "least_change_taken_as_resolved": "17%"}}, "failed": {"refractive index": "an error in a change of 76%, against a bar of 3.5% and 18% for predicting no change"}}, "atoms_in_the_cell": {"H": 9, "N": 13, "O": 9, "Si": 73}, "density_g_per_cm3": 2.172, "youngs_modulus_gpa": 98.043, "mean_coordination": 3.611, "mean_bond_length_angstrom": 2.175, "formation_energy_ev_per_atom": -0.339, "pressure_gpa": -4.578, "bulk_modulus_gpa": 54.217, "shear_modulus_gpa": 40.899, "hse06_gap_between_levels_at_gamma_ev": 0.505, "failures": ["It gave no response to a field. Its ε∞ was very uneven or far too large, as a level in the gap can make it, and is left out."], "structure_from_the_learned_potential": {"cubic_cell_side_angstrom": 12.217, "positions_angstrom": {"H": [[3.056, 3.703, 7.34], [3.869, 5.931, 0.746], [5.692, 8.872, 2.129], [6.16, 11.08, 1.594], [9.293, 0.256, 10.346], [9.819, 11.24, 6.285], [8.701, 2.146, 11.181], [1.735, 0.407, 11.751], [7.582, 9.354, 4.029]], "N": [[5.931, 4.581, 1.528], [9.92, 6.74, 2.73], [4.384, 6.529, 6.768], [7.347, 6.471, 6.923], [5.69, 4.604, 5.276], [10.82, 4.201, 3.731], [5.924, 7.306, 4.555], [9.708, 6.199, 5.435], [8.456, 8.214, 8.935], [8.048, 4.685, 3.501], [9.907, 5.882, 8.272], [8.379, 2.801, 1.523], [8.333, 5.616, 0.671]], "O": [[6.169, 11.918, 11.044], [5.872, 1.306, 0.781], [4.917, 2.706, 8.686], [6.287, 0.406, 8.581], [2.4, 1.995, 9.044], [4.191, 1.637, 10.988], [7.48, 2.72, 7.936], [3.292, 4.116, 10.282], [6.661, 2.192, 10.479]], "Si": [[6.53, 1.54, 3.992], [1.418, 8.627, 1.069], [10.063, 8.447, 3.249], [9.326, 6.836, 9.637], [0.368, 8.488, 11.2], [1.46, 6.498, 2.298], [10.589, 2.439, 4.023], [4.5, 3.676, 2.135], [1.891, 12.09, 4.291], [4.499, 8.158, 7.45], [11.603, 2.536, 12.002], [10.508, 12.06, 7.337], [6.246, 9.74, 6.921], [2.524, 4.62, 1.147], [9.601, 5.44, 3.871], [9.327, 1.979, 0.278], [3.696, 2.632, 9.781], [6.297, 9.006, 4.699], [1.048, 6.994, 7.794], [12.125, 9.608, 2.611], [10.479, 2.098, 6.377], [5.898, 6.207, 5.94], [7.446, 8.942, 11.952], [4.114, 8.204, 9.785], [11.626, 5.258, 8.327], [2.107, 5.037, 11.016], [5.747, 7.296, 11.442], [8.631, 1.602, 2.855], [2.477, 7.679, 4.132], [4.196, 4.59, 4.273], [4.986, 1.381, 2.192], [3.759, 10.523, 9.956], [0.253, 0.235, 11.754], [0.824, 2.99, 1.632], [9.553, 6.842, 1.032], [0.238, 4.624, 3.19], [0.163, 3.497, 6.816], [11.698, 11.789, 1.717], [11.88, 10.647, 10.238], [5.619, 9.832, 0.983], [7.667, 4.384, 1.78], [5.42, 0.09, 5.6], [1.783, 4.419, 5.075], [8.88, 5.559, 6.86], [6.384, 2.017, 8.862], [6.025, 11.24, 9.504], [3.505, 11.687, 2.514], [0.23, 10.773, 7.93], [9.899, 7.979, 5.676], [9.704, 11.298, 9.537], [7.088, 3.714, 4.704], [7.721, 6.162, 11.29], [5.724, 1.216, 11.415], [9.4, 12.033, 1.43], [7.964, 9.723, 9.776], [4.589, 6.88, 3.493], [3.306, 10.256, 0.477], [2.58, 11.143, 7.821], [5.249, 6.221, 1.279], [1.997, 7.24, 9.993], [3.251, 9.679, 6.101], [11.03, 6.705, 11.348], [4.623, 10.549, 4.312], [2.177, 2.502, 7.456], [1.18, 9.665, 4.713], [3.106, 0.662, 6.249], [9.193, 9.451, 1.267], [12.094, 8.779, 6.604], [0.284, 1.254, 3.157], [12.024, 4.561, 10.634], [8.424, 3.281, 6.671], [2.686, 6.391, 6.14], [7.94, 8.145, 7.235]]}}, "structure_relaxed_by_dft": {"cubic_cell_side_angstrom": 12.217, "positions_angstrom": {"H": [[3.076, 3.712, 7.338], [3.882, 5.934, 0.579], [5.771, 8.814, 2.098], [6.278, 11.044, 1.466], [9.219, 0.348, 10.296], [9.833, 11.266, 6.262], [8.755, 2.348, 11.175], [1.733, 0.396, 11.777], [7.536, 9.311, 3.817]], "N": [[5.92, 4.636, 1.547], [10.009, 6.699, 2.839], [4.373, 6.606, 6.749], [7.344, 6.542, 6.893], [5.674, 4.622, 5.282], [10.827, 4.161, 3.771], [5.884, 7.287, 4.498], [9.748, 6.155, 5.52], [8.503, 8.263, 8.906], [8.047, 4.704, 3.574], [9.866, 5.884, 8.327], [8.378, 2.905, 1.559], [8.293, 5.777, 0.774]], "O": [[6.172, 11.904, 11.103], [5.93, 1.292, 0.843], [4.942, 2.722, 8.753], [6.285, 0.4, 8.626], [2.424, 2.014, 9.084], [4.223, 1.665, 11.059], [7.484, 2.707, 7.96], [3.303, 4.133, 10.335], [6.696, 2.163, 10.524]], "Si": [[6.555, 1.514, 4.068], [1.425, 8.642, 1.046], [10.066, 8.414, 3.343], [9.311, 6.876, 9.687], [0.345, 8.495, 11.198], [1.459, 6.491, 2.265], [10.585, 2.407, 4.051], [4.511, 3.674, 2.139], [1.866, 12.078, 4.294], [4.479, 8.246, 7.418], [11.603, 2.562, 12.033], [10.507, 12.074, 7.337], [6.315, 9.744, 6.784], [2.532, 4.596, 1.157], [9.628, 5.41, 3.949], [9.312, 2.079, 0.298], [3.716, 2.646, 9.842], [6.294, 8.978, 4.573], [1.017, 7.005, 7.808], [12.015, 9.626, 2.475], [10.487, 2.11, 6.405], [5.881, 6.24, 5.925], [7.609, 8.904, 11.895], [4.075, 8.231, 9.757], [11.6, 5.273, 8.343], [2.1, 5.055, 11.034], [5.649, 7.443, 11.474], [8.625, 1.657, 2.857], [2.388, 7.66, 4.11], [4.165, 4.56, 4.288], [5.022, 1.376, 2.237], [3.739, 10.545, 9.967], [0.245, 0.257, 11.753], [0.854, 2.978, 1.651], [9.644, 6.87, 1.14], [0.223, 4.618, 3.196], [0.18, 3.488, 6.858], [11.649, 11.831, 1.697], [11.834, 10.659, 10.263], [5.743, 9.742, 0.937], [7.655, 4.48, 1.835], [5.447, 12.146, 5.628], [1.786, 4.473, 5.102], [8.849, 5.564, 6.909], [6.401, 2.011, 8.911], [6.014, 11.251, 9.568], [3.502, 11.688, 2.524], [0.218, 10.786, 7.963], [9.965, 7.939, 5.735], [9.665, 11.376, 9.516], [7.078, 3.721, 4.745], [7.682, 6.389, 11.406], [5.756, 1.215, 11.478], [9.353, 12.128, 1.401], [7.964, 9.746, 9.729], [4.506, 6.851, 3.489], [3.382, 10.219, 0.494], [2.558, 11.144, 7.846], [5.192, 6.254, 1.275], [1.971, 7.258, 9.984], [3.162, 9.673, 6.094], [11.033, 6.692, 11.383], [4.573, 10.476, 4.271], [2.212, 2.496, 7.485], [1.158, 9.635, 4.737], [3.131, 0.64, 6.281], [9.475, 9.355, 1.24], [12.094, 8.784, 6.634], [0.283, 1.249, 3.162], [12.03, 4.56, 10.637], [8.409, 3.284, 6.7], [2.651, 6.446, 6.153], [8.03, 8.197, 7.199]]}}, "run_times": ["melt and quenches on learned NEPs in LAMMPS, and an anneal on PET-MAD-S 1.6, 6 runs (103 to 107 atoms): 2,112 to 5,500 s each on 4 vCPUs (AMD EPYC, Intel Xeon).", "r²SCAN+rVV10 relaxation in VASP, 6 runs (103 to 107 atoms): 524 to 2,309 s each on 16 vCPUs (AMD EPYC, Intel Xeon).", "r²SCAN response to a field in VASP, 4 runs (104 to 107 atoms): 1,815 to 5,041 s each on 16 vCPUs (AMD EPYC).", "r²SCAN response to a field in VASP (again, by damped steps, as the Born charges had missed their sum rule), 3 runs (104 to 107 atoms): 2,098 to 12,105 s each on 16 vCPUs (AMD EPYC, Intel Xeon).", "r²SCAN+rVV10 force constants in VASP, 4 runs (104 to 107 atoms): 720 to 1,164 s each on 16 vCPUs (AMD EPYC).", "r²SCAN+rVV10 elastic constants in VASP, 6 runs (103 to 107 atoms): 693 to 1,852 s each on 16 vCPUs (AMD EPYC, Intel Xeon).", "HSE06 levels in VASP, 4 runs (104 to 107 atoms): 110 to 183 s each on 16 vCPUs (AMD EPYC, Intel Xeon).", "r²SCAN optical spectrum in VASP, 4 runs (104 to 107 atoms): 389 to 1,404 s each on 16 vCPUs (AMD EPYC, Intel Xeon)."]}